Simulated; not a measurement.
{"formula": "Mg6HfS8", "space_group": "Fm-3m", "property": "dielectric response", "method": {"name": "r²SCAN perturbation theory, at 0 K", "program": "dft", "known_error": "In our tests against measurements, in r²SCAN, electronic permittivities over 5, in transition metals' compounds, were typically 16% too high (12 crystals), and static ones under 20 in those compounds were 13% off (10, mostly measured at room temperature)."}, "notes": ["The indices and the reflectance, at normal incidence, hold well below the gap and above the vibrations, and the polarisability is by Clausius and Mossotti's relation.", "Tensors have x along a and y in the plane of a and b, and a Born tensor is that of the atom at its site's listed position, with a row for each direction of the field. An element's sites are numbered in the structure's order.", "The listed frequencies are harmonic, at Γ and transverse, with each degenerate set given once. Stability away from Γ wasn't calculated.", "The values leave out spin–orbit coupling.", "The remaining notes are on the crystal's structure and ground state.", "The gap in r²SCAN is typically 20 to 30% too narrow, by our tests."], "structure": {"cell": {"a": 10.428}, "sites": [["Mg", "24d", 0, 0.25, 0.25], ["Hf", "4a", 0, 0, 0], ["S", "8c", 0.25, 0.25, 0.25], ["S", "24e", 0.2441, 0, 0]], "relaxed_in": "r²SCAN", "starting_structure": "a calculated one, made by putting other elements into a structure from the Materials Project or the Crystallography Open Database and relaxing it with the learned potential PET-OMat"}, "values": {"static_permittivity": 15.1, "electronic_permittivity": 5.21, "ionic_permittivity": 9.88, "refractive_index": 2.28, "principal_refractive_indices": [2.283, 2.283, 2.283], "birefringence": 0.0, "reflectance_below_the_gap": 0.153, "electronic_polarisability_Å3_per_formula_unit": 39.5, "static_permittivity_tensor": [[15.1, 0, 0], [0, 15.1, 0], [0, 0, 15.1]], "electronic_permittivity_tensor": [[5.21, 0, 0], [0, 5.21, 0], [0, 0, 5.21]], "born_charges_e": [{"site": "Mg", "mean": 2.31, "tensor": [[2.32, 0, 0], [0, 2.3, 0.78], [0, 0.78, 2.3]]}, {"site": "Hf", "mean": 4.42}, {"site": "S1", "mean": -2.27}, {"site": "S2", "mean": -2.29, "tensor": [[-2.42, 0, 0], [0, -2.22, 0], [0, 0, -2.22]]}], "infrared_active_frequencies_cm-1": [87, 171, 226, 254, 297, 337], "permittivity_that_each_adds": [0.42, 0.49, 8.03, 0.91, 0.02, 0.01], "other_optical_frequencies_cm-1": [117, 176, 190, 196, 199, 256, 261, 304, 336, 362], "highest_polar_longitudinal_frequency_cm-1": 384}, "ground_state": {"method": "r²SCAN", "program": "dft", "energy_above_hull_meV_per_atom": 10, "magnetic_order": "none"}, "notes_on_the_results": {"notes": ["Of the 9.88 that the ions add to the mean permittivity, 8.03 comes from the vibration at 226 cm⁻¹ (kinetic energy 58% Mg and 41% S) and 0.91 from that at 254 cm⁻¹ (63% S and 37% Mg). The lowest vibration that adds 0.1 or more is at 87 cm⁻¹ (55% Hf, 27% Mg and 18% S), and adds 0.42. The polar vibrations' mean frequency, weighted by what each adds and taken over inverse squares, is 201 cm⁻¹.", "The lowest optical vibration's kinetic energy is 55% Hf, 27% Mg and 18% S, and the highest one's 100% Mg.", "The structure's symmetry forbids piezoelectricity."]}, "run_times": {"this_property": ["r²SCAN DFPT Γ-point phonons, permittivity and Born charges with their ground state (15 atoms, 4×4×4 k-mesh, further k-points of its own for the field's response): 28 s on 16 vCPUs (AMD EPYC)."]}}